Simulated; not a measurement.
{"material": "amorphous Ge₂₃S₇₇", "family": "selector and phase-change alloys", "design": {"base": "S", "second": "Ge", "second_percent": 23, "third": null, "third_percent": 0, "fourth": null, "fourth_percent": 0}, "nominal_atomic_percent": {"Ge": 23.0, "S": 77.0}, "method": "One cell of this glass, which learned potentials quenched from the melt and DFT then relaxed. One cell's values scatter about the glass's. The melts were cooled under a load, which was chosen to bring six trial glasses near their measured densities. So fast a quench leaves more disorder than a real glass has, and the composition may really crystallise or unmix. VASP then calculated the cells in r²SCAN+rVV10 at one k-point, without spin. A cell counts as relaxed if no force is over 0.15 eV/Å. A learned potential proposes how the ions follow a strain or a field, and directions in which it slides are pinned. That can leave one cell's modulus a fifth too high. The moduli are Voigt's averages, an upper bound. Neighbours are counted within 0.4 Å of the sum of their covalent radii but not across four-membered rings, and their means are over the atoms. The mean bond length averages each kind of bond's median. The formation energy is from the elements' crystals and molecules, whose runs had their own cutoff and k-meshes, with no correction. The electrons' responses are plain r²SCAN's. The spectrum is of independent electrons on a finer mesh, with the empty bands raised by HSE06's shift. Tauc's line is fitted where α is 100,000 to 400,000 per cm. The index is at 1550 nm, from that spectrum alone. The index leaves out the defects' absorption, below the Tauc gap or under 0.25 eV in r²SCAN. A nearly gapless cell's index can be a fifth from the others'.", "check_against_measurements": {"summary": "Against measurements on chalcogenide films and glasses, this method's mean error, and its root-mean-square error in a change, were: density 3% low and 4% (32 cases, and 1 with no value); Young's modulus 14% low and 20% (32 cases); index 7% high and 11% (18 cases); dielectric constant κ 4% high and 24% (8 cases, and 2 with no value); Tauc gap 22% low and 29% (27 cases). Over amorphous materials of all sorts, they were 1% high and 2% for 50 bond lengths, and 1% high and 13% for 53 coordination numbers. Between like materials the Tauc gap did no better than predicting no change. There were too few cases to judge dielectric constant κ. No formation energy or thermal conductivity was compared.", "properties": {"density": {"bar": "met", "least_change_taken_as_resolved": "10%"}, "Young's modulus": {"bar": "missed, with an error in a change of 20%, against a bar of 13% and 44% for predicting no change", "least_change_taken_as_resolved": "22%"}, "refractive index": {"bar": "missed, with an error in a change of 11%, against a bar of 3.5% and 22% for predicting no change", "least_change_taken_as_resolved": "13%"}, "mean bond length": {"bar": "missed, with an error in a change of 2.7% among films, against a bar of 2% and 22% for predicting no change", "least_change_taken_as_resolved": "4%"}, "mean coordination number": {"bar": "missed, with an error in a change of 13% (15% among films), against a bar of 10% and 69% for predicting no change", "least_change_taken_as_resolved": "17%"}}, "failed": {"Tauc gap, between like materials": "an error in a change of 29%, against a bar of 9% and 24% for predicting no change"}}, "atoms_in_the_cell": {"Ge": 23, "S": 77}, "density_g_per_cm3": 2.514, "youngs_modulus_gpa": 12.272, "mean_coordination": 2.46, "mean_bond_length_angstrom": 2.193, "formation_energy_ev_per_atom": -0.18, "static_dielectric_constant": 5.427, "refractive_index": 2.061, "tauc_gap_ev": 2.62, "bulk_modulus_gpa": 9.101, "shear_modulus_gpa": 4.812, "electronic_dielectric_constant": 4.305, "hse06_gap_between_levels_at_gamma_ev": 2.962, "failures": [], "structure_from_the_learned_potential": {"cubic_cell_side_angstrom": 14.012, "positions_angstrom": {"Ge": [[8.495, 4.402, 5.76], [12.117, 1.302, 12.494], [11.004, 12.056, 6.44], [0.113, 5.001, 5.81], [8.949, 7.902, 8.696], [2.386, 11.31, 9.528], [4.958, 0.315, 1.186], [11.105, 4.54, 4.326], [6.791, 7.168, 6.819], [13.449, 12.81, 0.972], [4.937, 10.198, 7.364], [5.351, 10.971, 1.767], [12.971, 7.096, 3.332], [3.79, 3.692, 1.381], [8.687, 1.145, 6.754], [0.84, 8.353, 10.309], [1.73, 5.728, 8.468], [9.794, 3.265, 11.526], [5.39, 0.441, 6.0], [2.727, 11.71, 0.988], [5.719, 2.648, 12.834], [7.681, 5.423, 13.102], [12.469, 10.675, 4.378]], "S": [[10.602, 2.614, 13.482], [11.369, 5.786, 2.523], [8.977, 11.914, 7.446], [3.285, 4.936, 7.08], [0.281, 12.088, 9.304], [10.715, 12.019, 4.226], [1.151, 7.854, 8.16], [8.113, 1.901, 10.799], [2.519, 9.626, 10.998], [0.35, 13.084, 11.109], [0.737, 4.96, 1.222], [2.306, 5.325, 5.304], [11.013, 0.097, 10.886], [0.792, 6.414, 11.45], [3.679, 3.464, 13.172], [10.221, 13.386, 0.723], [12.229, 9.123, 2.791], [5.153, 2.208, 2.385], [7.51, 6.183, 8.68], [0.939, 6.706, 2.282], [5.688, 0.454, 13.093], [5.807, 11.198, 5.534], [8.505, 9.261, 10.441], [12.858, 9.362, 10.682], [3.999, 1.914, 8.555], [13.727, 0.75, 13.924], [5.914, 10.972, 9.276], [3.77, 1.913, 5.447], [11.468, 11.758, 0.893], [6.38, 12.92, 2.168], [8.862, 9.524, 13.864], [6.761, 9.355, 2.359], [11.447, 3.1, 9.98], [10.348, 5.567, 6.155], [10.369, 12.358, 11.699], [0.387, 11.855, 4.085], [13.82, 13.525, 3.082], [6.754, 5.684, 5.148], [10.782, 1.171, 5.884], [8.383, 8.737, 6.686], [2.639, 1.416, 7.108], [7.307, 3.496, 0.124], [5.429, 0.448, 8.276], [4.551, 5.739, 1.964], [1.689, 3.42, 2.181], [13.976, 4.469, 7.949], [3.465, 12.933, 10.684], [4.46, 11.13, 13.71], [2.419, 5.505, 10.571], [5.947, 6.359, 12.023], [13.045, 3.448, 4.65], [0.726, 11.121, 0.273], [4.738, 7.998, 7.036], [6.463, 9.341, 10.377], [6.42, 3.062, 10.739], [9.011, 12.842, 13.139], [9.844, 7.745, 0.097], [3.736, 6.905, 0.449], [8.557, 10.155, 1.784], [2.786, 13.905, 1.373], [9.231, 5.387, 11.509], [13.183, 7.025, 5.532], [1.932, 0.311, 10.709], [11.598, 7.75, 10.79], [7.97, 3.112, 7.502], [11.906, 13.996, 7.123], [7.391, 0.513, 5.054], [4.418, 12.646, 5.15], [12.302, 10.23, 6.576], [3.409, 10.59, 2.797], [5.267, 7.71, 13.407], [9.278, 3.293, 3.955], [8.454, 6.479, 0.894], [8.792, 13.678, 8.454], [11.094, 7.213, 8.872], [2.828, 10.91, 7.405], [13.135, 2.79, 11.125]]}}, "structure_relaxed_by_dft": {"cubic_cell_side_angstrom": 13.982, "positions_angstrom": {"Ge": [[8.461, 4.401, 5.761], [12.071, 1.274, 12.381], [11.022, 12.028, 6.441], [0.113, 4.994, 5.81], [8.957, 7.891, 8.664], [2.393, 11.294, 9.53], [4.967, 0.292, 1.185], [11.067, 4.531, 4.316], [6.751, 7.164, 6.802], [13.439, 12.789, 0.93], [4.939, 10.225, 7.347], [5.377, 10.934, 1.762], [12.942, 7.063, 3.326], [3.789, 3.65, 1.405], [8.68, 1.148, 6.738], [0.849, 8.351, 10.344], [1.707, 5.726, 8.486], [9.746, 3.242, 11.44], [5.368, 0.487, 5.972], [2.736, 11.667, 0.982], [5.689, 2.64, 12.81], [7.642, 5.409, 13.038], [12.483, 10.641, 4.36]], "S": [[10.547, 2.562, 13.396], [11.332, 5.769, 2.497], [8.958, 11.888, 7.355], [3.271, 4.959, 7.082], [0.277, 12.04, 9.295], [10.76, 12.035, 4.217], [1.084, 7.844, 8.182], [8.038, 1.885, 10.749], [2.556, 9.612, 11.012], [0.32, 13.09, 11.076], [0.738, 4.894, 1.242], [2.301, 5.399, 5.321], [10.936, 0.031, 10.83], [0.855, 6.428, 11.521], [3.635, 3.444, 13.174], [10.185, 13.347, 0.846], [12.202, 9.093, 2.771], [5.189, 2.182, 2.388], [7.511, 6.171, 8.647], [0.935, 6.667, 2.269], [5.665, 0.438, 13.047], [5.799, 11.236, 5.509], [8.491, 9.221, 10.422], [12.817, 9.329, 10.717], [4.001, 1.894, 8.575], [13.667, 0.773, 13.86], [5.891, 10.939, 9.296], [3.76, 1.999, 5.464], [11.453, 11.747, 0.9], [6.416, 12.881, 2.159], [8.877, 9.536, 13.829], [6.798, 9.323, 2.339], [11.37, 3.062, 9.861], [10.311, 5.593, 6.125], [10.247, 12.324, 11.762], [0.445, 11.797, 4.01], [13.822, 13.481, 3.047], [6.698, 5.659, 5.143], [10.766, 1.139, 5.843], [8.334, 8.747, 6.664], [2.65, 1.446, 7.128], [7.274, 3.499, 0.131], [5.466, 0.459, 8.239], [4.528, 5.706, 1.989], [1.701, 3.382, 2.24], [13.919, 4.459, 7.95], [3.444, 12.931, 10.696], [4.486, 11.115, 13.672], [2.437, 5.498, 10.581], [5.892, 6.341, 11.979], [13.023, 3.443, 4.62], [0.736, 11.089, 0.234], [4.707, 8.019, 7.044], [6.445, 9.256, 10.325], [6.365, 3.07, 10.704], [8.948, 12.882, 13.191], [9.829, 7.729, 0.014], [3.716, 6.856, 0.467], [8.599, 10.129, 1.793], [2.792, 13.862, 1.416], [9.21, 5.378, 11.451], [13.127, 7.011, 5.535], [1.897, 0.324, 10.689], [11.604, 7.675, 10.749], [7.992, 3.117, 7.53], [11.899, 13.981, 7.123], [7.383, 0.545, 5.019], [4.389, 12.66, 5.121], [12.322, 10.178, 6.56], [3.432, 10.529, 2.787], [5.244, 7.666, 13.406], [9.244, 3.269, 3.96], [8.454, 6.474, 0.843], [8.736, 13.617, 8.414], [11.107, 7.22, 8.806], [2.81, 10.901, 7.387], [13.068, 2.764, 11.009]]}}, "run_times": ["melt and quench on a learned NEP in LAMMPS, and an anneal on PET-MAD-S 1.6, 6 runs (100 atoms): 1,222 to 1,445 s each on 4 vCPUs (AMD EPYC).", "r²SCAN+rVV10 relaxation in VASP, 6 runs (100 atoms): 386 to 576 s each on 16 vCPUs (AMD EPYC).", "r²SCAN response to a field in VASP, 4 runs (100 atoms): 955 to 3,408 s each on 16 vCPUs (AMD EPYC, Intel Xeon).", "r²SCAN+rVV10 force constants in VASP, 4 runs (100 atoms): 609 to 1,953 s each on 16 vCPUs (AMD EPYC).", "r²SCAN+rVV10 elastic constants in VASP, 6 runs (100 atoms): 952 to 1,793 s each on 16 vCPUs (AMD EPYC).", "HSE06 levels in VASP, 4 runs (100 atoms): 140 to 211 s each on 16 vCPUs (AMD EPYC, Intel Xeon).", "r²SCAN optical spectrum in VASP, 4 runs (100 atoms): 555 to 1,310 s each on 16 vCPUs (AMD EPYC, Intel Xeon)."]}